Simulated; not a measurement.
{"formula": "W2O3(PO4)2", "space_group": "P2_1/m", "property": "Bader charges", "method": {"name": "r²SCAN, with Bader's analysis of the density", "program": "our DFT code", "known_error": "In our tests on over 100 crystals, our DFT code's and VASP's mean charges of an element differed by 0.01 e in the median, and by about 0.3 e at most, in perchlorates, where our DFT code's match a calculation with all the electrons."}, "notes": ["Sites are numbered by element in the order of the structure's list, and are given only where an element's atoms differ by 0.05 e or more.", "A Bader charge is not an oxidation state: in a salt it's usually smaller, and in an alloy it also counts how the atoms share the space.", "Our own script averages the atoms' charges, and gives any maximum of the density on a bond between two like atoms of a non-metal or metalloid to those atoms.", "The values leave out spin–orbit coupling.", "The remaining notes are on the crystal's structure and ground state.", "The gap in r²SCAN is typically 20 to 30% too narrow, by our tests."], "caution": "The crystal's structure or ground state is in some doubt; see the notes after the results.", "structure": {"cell": {"a": 7.845, "b": 12.541, "c": 7.853, "beta": 92.47}, "sites": [["W", "2e", 0.3601, 0.25, 0.6989], ["W", "2e", 0.6353, 0.25, 0.3086], ["W", "4f", 0.1535, 0.0032, 0.1905], ["P", "2e", 0.0729, 0.25, 0.3464], ["P", "2e", 0.7503, 0.25, 0.8952], ["P", "4f", 0.2513, 0.0044, 0.6154], ["O", "2a", 0, 0, 0], ["O", "2e", 0.2069, 0.25, 0.8434], ["O", "2e", 0.2082, 0.25, 0.4938], ["O", "2e", 0.4496, 0.25, 0.1901], ["O", "2e", 0.5551, 0.25, 0.852], ["O", "2e", 0.5603, 0.25, 0.5176], ["O", "2e", 0.7782, 0.25, 0.0857], ["O", "2e", 0.8964, 0.25, 0.4127], ["O", "4f", 0.0742, 0.0267, 0.6691], ["O", "4f", 0.1044, 0.1514, 0.2346], ["O", "4f", 0.1692, 0.6523, 0.1869], ["O", "4f", 0.2617, 0.5043, 0.42], ["O", "4f", 0.3312, 0.5952, 0.6976], ["O", "4f", 0.3332, 0.0252, 0.0855], ["O", "4f", 0.3729, 0.0977, 0.6686]], "relaxed_in": "r²SCAN", "starting_structure": "a calculated one from the Materials Project"}, "values": {"mean_charges_e": {"W": 3.17, "P": 3.92, "O": -1.29}, "charges_of_unlike_sites_e": {"W1": 3.19, "W2": 3.14, "W3": 3.19, "O1": -1.09, "O2": -0.78, "O3": -1.45, "O4": -0.83, "O5": -1.38, "O6": -1.06, "O7": -1.5, "O8": -1.51, "O9": -1.52, "O10": -1.41, "O11": -1.42, "O12": -1.43, "O13": -1.44, "O14": -0.78, "O15": -1.39}, "mean_basin_volumes_Å3": {"W": 9.0, "P": 2.7, "O": 15.4}}, "ground_state": {"method": "r²SCAN", "program": "our DFT code", "energy_above_hull_meV_per_atom": 5, "magnetic_order": "none"}, "notes_on_the_results": {"notes": ["The remaining notes are on the crystal's structure and ground state.", "The crystal's relaxation began in space group P2_1 with 60 atoms in the primitive cell, and ended within 0.03 Å of the higher symmetry of space group P2_1/m.", "The crystal lies 5 meV per atom above another structure of this formula, one from the Materials Project in space group Pnma."]}, "run_times": {"this_property": ["Our DFT code, r²SCAN single point with Bader charges (60 atoms, 60 k-points): 1.8 min on 16 vCPUs (AMD EPYC)."]}}